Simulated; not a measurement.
{"formula": "Sc3NiN", "space_group": "Cmcm", "property": "Bader charges", "method": {"name": "r²SCAN, with Bader's analysis of the density", "program": "our DFT code", "known_error": "In our tests on over 100 crystals, our DFT code's and VASP's mean charges of an element differed by 0.01 e in the median, and by about 0.3 e at most, in perchlorates, where our DFT code's match a calculation with all the electrons."}, "notes": ["Sites are numbered by element in the order of the structure's list, and are given only where an element's atoms differ by 0.05 e or more.", "A Bader charge is not an oxidation state: in a salt it's usually smaller, and in an alloy it also counts how the atoms share the space.", "Our own script averages the atoms' charges, and gives any maximum of the density on a bond between two like atoms of a non-metal or metalloid to those atoms.", "Electrons between the atoms, as in an electride, count as an atom's unless the density has a maximum there."], "caution": "The crystal's structure or ground state is in some doubt; see the notes after the results.", "values": {"mean_charges_e": {"Sc": 1.42, "Ni": -2.27, "N": -2.0}, "charges_of_unlike_sites_e": {"Sc1": 1.33, "Sc2": 1.47}, "mean_basin_volumes_Å3": {"Sc": 12.1, "Ni": 27.9, "N": 14.8}}, "structure": {"cell": {"a": 3.248, "b": 11.387, "c": 8.542}, "sites": [["Sc", "4c", 0, 0.0632, 0.25], ["Sc", "8f", 0, 0.3719, 0.0608], ["Ni", "4c", 0, 0.745, 0.25], ["N", "4a", 0, 0, 0]], "relaxed_in": "r²SCAN", "starting_structure": "a calculated one from the Alexandria database"}, "ground_state": {"method": "r²SCAN", "program": "our DFT code", "energy_above_hull_meV_per_atom": 90, "magnetic_order": "ferromagnetic", "kind_of_order_is_decided_in_this_method": false}, "notes_on_the_results": {"notes": ["The remaining notes are on the crystal's structure and ground state.", "The magnetic order is undecided, since a rougher run with opposed spins, which are slight within the atomic spheres, ended near or below parallel spins and wasn't followed up. DFT often gives a metal weak moments that the real one lacks, so this one's may not be real."]}, "run_times": {"this_property": ["Our DFT code, r²SCAN single point with Bader charges (10 atoms, 600 k-points, spin-polarised): 63 s on 16 vCPUs (Intel Xeon)."]}}